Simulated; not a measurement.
{"formula": "BaSO4", "space_group": "Pnma", "property": "the elastic constants, and the bulk, shear and Young's moduli", "method": {"name": "small strains, starting from the crystal as relaxed in r²SCAN+D4", "program": "our DFT code", "run_in": "r²SCAN+D4", "as_run": ["Our DFT code strained the relaxed crystal, in r²SCAN+D4."], "in_general": "The cell is strained slightly along each independent direction, its atoms are relaxed, and the elastic constants are read from the stresses, in the ground state's own method and magnetic order. The moduli are Hill's means for a dense polycrystal at 0 K. They say how a perfect crystal gives at first, and nothing of when it yields or breaks. Our DFT code, VASP or ABINIT gives the forces and stresses, and our own scripts fit the constants to them. Outside our DFT code they also relax the atoms, and they correct VASP's stress for its cutoff."}, "notes": ["Our DFT code strained the relaxed crystal, in r²SCAN+D4."], "caution": "Some of these results are doubtful; see the notes after them.", "values": {"bulk_modulus_in_GPa": 61, "shear_modulus_in_GPa": 22, "Young's_modulus_in_GPa": 58}, "structure": {"cell": {"a": 8.872, "b": 5.428, "c": 7.147}, "sites": [["Ba", "4c", 0.184, 0.25, 0.1583], ["S", "4c", 0.0641, 0.25, 0.6907], ["O", "4c", 0.1868, 0.25, 0.5506], ["O", "4c", 0.414, 0.25, 0.8955], ["O", "8d", 0.0809, 0.0282, 0.8121]], "relaxed_in": "r²SCAN+D4", "starting_structure": "a measured one from the Crystallography Open Database"}, "notes_on_the_results": {"notes": ["Elastic constants in GPa (atoms relaxed under strains of about 1%, x along a and y in the plane of a and b): C₁₁ = 101, C₁₂ = 55.1, C₁₃ = 35.6, C₂₂ = 87.2, C₂₃ = 33.2, C₃₃ = 114, C₄₄ = 8.0, C₅₅ = 30.5, C₆₆ = 27.2.", "A polycrystal, by Hill's mean: bulk modulus 61.0 GPa, shear modulus 21.7 GPa, Young's modulus 58.3 GPa, Poisson's ratio 0.34. The crystal is so anisotropic that the mean is only a rough guide, since Reuss's and Voigt's bounds put the shear modulus between 18.4 and 25.1 GPa.", "A scan of these strained cells with the program dftd4 found no sharp step in D4."]}, "run_times": {"this_calculation": ["Our DFT code, r²SCAN+D4 relaxation in a fixed cell for the elastic constants, 7 runs (24 atoms, 48 k-points): from 25 s (6 steps) to 50 s (7 steps) on 16 vCPUs, summing to 4.3 min.", "dftd4, D4 dispersion coefficients under strain (24 atoms): 2 s on 4 vCPUs (Intel Xeon).", "Together these used 69 vCPU-minutes."]}}